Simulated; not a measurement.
{"material": "Ge/Si₀.₃₁₂₅Ge₀.₅₉₃₇₅Sn₀.₀₉₃₇₅ on Ge(001)", "family": "junctions of silicon, germanium and tin", "design": {"substrate": "Ge", "face": "001", "first": "Ge", "second": "Si0.3125Ge0.59375Sn0.09375"}, "junction": "Ge/Si₀.₃₁₂₅Ge₀.₅₉₃₇₅Sn₀.₀₉₃₇₅ on Ge(001)", "substrate": "Ge", "face": "001", "method": "VASP. Each layer is strained to the substrate's lattice and relaxed in r²SCAN+rVV10. Its band edges are HSE06's, plus the shift that spin–orbit coupling gives the valence edge in r²SCAN. A superlattice of the two, relaxed in r²SCAN, lines them up. An alloy's conduction edge is the centre of its lowest unfolded valley. Its valence edge comes from the centre of its cell's three top levels, split again by the standard three-band formula, with its parents' calculated splitting under this strain and the cell's own strength of spin–orbit coupling.", "check_against_measurements": {"summary": "Against 19 measured junctions on (001), the barrier for holes missed by 0.10 eV on average, which passed narrowly. Most were measured by only one laboratory each, 17 have pure silicon as one side, and only three differ in tin, by up to 10%. The four barriers for electrons all join silicon to alloys with at most 35% germanium, so those in germanium-rich or tin alloys are unchecked, as are junctions of germanium with its tin alloys, the (110) face and the gaps.", "properties": {"barrier for holes": {"bar": "met", "least_change_taken_as_resolved": "0.2 eV"}, "barrier for electrons": {"bar": "missed, with only four measured junctions against the six needed, though those were 0.05 eV off on average", "least_change_taken_as_resolved": "0.2 eV"}}}, "limits": "The atoms are at rest and the interfaces abrupt. Each layer is taken as coherent and uniform, whether or not it could be grown so. This method's gaps are mostly too small, by up to about 0.3 eV in cubic III–V compounds, 0.5 in cubic II–VI ones and 0.9 in ZnO, so it can close a narrow gap that is really open. Against the centre of the top levels in cells of 256 atoms, in r²SCAN without spin–orbit coupling, an alloy's valence edge was mostly within 0.04 eV, but up to 0.12 too low in alloys of very unlike anions, whose highest, partly localised level lay up to 0.18 above it. The small cell also mixes the valleys, so the conduction edge can lie 0.3 eV above the cell's lowest level, and is then uncertain by about 0.1.", "definition": "A barrier is the step in energy that a carrier meets in passing from the first layer into the second, as the mean of the superlattice's two interfaces. For electrons it is the second layer's conduction edge less the first's, and for holes the first layer's valence edge less the second's.", "barriers_eV": {"HSE06": {"electrons": 0.011, "holes": 0.105}, "HSE06 with spin–orbit coupling": {"electrons": 0.011, "holes": 0.111}}, "alignment_as_calculated": "of type I, with both carriers in the first layer, though its smaller barrier is near enough to zero for the method's error to change the type", "first_layer": {"material": "Ge", "cell": "four atoms", "unstrained_a_by_Vegards_law_A": 5.65, "mean_strain_in_plane_percent": 0.0, "strain_along_growth_axis_percent": 0.0, "mean_tensile_stress_in_plane_GPa": -0.0, "mean_bond_lengths_A": {"Ge–Ge": 2.447}, "band_gap_eV": {"HSE06": 0.812, "HSE06 with spin–orbit coupling": 0.716}, "HSE06_valleys_above_conduction_edge_eV": {"L": [-0.0, -0.0, 0.0, 0.0], "Γ": [0.09], "Δ": [0.24, 0.24, 0.24], "X": [0.44, 0.44, 0.44]}, "r2SCAN_splitting_of_top_two_valence_bands_eV": 0.0, "structure_before_relaxing": {"cell_A": [[3.995, 0.0, 0.0], [0.0, 3.995, 0.0], [0.0, 0.0, 5.65]], "symbols": ["Ge", "Ge", "Ge", "Ge"], "positions_A": [[0.0, 0.0, 0.706], [1.998, 0.0, 2.119], [1.998, 1.998, 3.531], [0.0, 1.998, 4.944]]}, "structure_after_relaxing": {"cell_A": [[3.995, 0.0, 0.0], [0.0, 3.995, 0.0], [0.0, 0.0, 5.65]], "symbols": ["Ge", "Ge", "Ge", "Ge"], "positions_A": [[0.0, 0.0, 0.706], [1.998, 0.0, 2.119], [1.998, 1.998, 3.531], [0.0, 1.998, 4.944]]}}, "second_layer": {"material": "Si0.3125Ge0.59375Sn0.09375", "cell": "one special quasirandom structure of 32 atoms", "unstrained_a_by_Vegards_law_A": 5.665, "mean_strain_in_plane_percent": -0.26, "strain_along_growth_axis_percent": 0.08, "mean_tensile_stress_in_plane_GPa": -0.2, "mean_bond_lengths_A": {"Ge–Ge": 2.451, "Ge–Sn": 2.577, "Si–Ge": 2.41, "Si–Si": 2.379, "Si–Sn": 2.553}, "band_gap_eV": {"HSE06": 0.928, "HSE06 with spin–orbit coupling": 0.838}, "HSE06_valleys_above_conduction_edge_eV": {"Δ": [0.02, 0.02, 0.0], "X": [0.09, 0.1, 0.09], "L": [0.09, 0.09, 0.11, 0.1], "Γ": [0.61]}, "splitting_of_top_two_valence_bands_from_its_parents_under_this_strain_eV": 0.025, "small_cells_own_highest_level_above_the_valence_edge_eV": 0.057, "structure_before_relaxing": {"cell_A": [[7.99, 0.0, 0.0], [0.0, 7.99, 0.0], [0.0, 0.0, 11.358]], "symbols": ["Si", "Ge", "Ge", "Ge", "Ge", "Si", "Ge", "Ge", "Sn", "Ge", "Si", "Ge", "Sn", "Ge", "Si", "Si", "Ge", "Si", "Ge", "Ge", "Ge", "Ge", "Ge", "Si", "Sn", "Ge", "Si", "Ge", "Ge", "Si", "Ge", "Si"], "positions_A": [[0.0, 0.0, 0.71], [1.998, 0.0, 2.13], [1.998, 1.998, 3.549], [0.0, 1.998, 4.969], [0.0, 0.0, 6.389], [1.998, 0.0, 7.809], [1.998, 1.998, 9.229], [0.0, 1.998, 10.648], [0.0, 3.995, 0.71], [1.998, 3.995, 2.13], [1.998, 5.993, 3.549], [0.0, 5.993, 4.969], [0.0, 3.995, 6.389], [1.998, 3.995, 7.809], [1.998, 5.993, 9.229], [0.0, 5.993, 10.648], [3.995, 0.0, 0.71], [5.993, 0.0, 2.13], [5.993, 1.998, 3.549], [3.995, 1.998, 4.969], [3.995, 0.0, 6.389], [5.993, 0.0, 7.809], [5.993, 1.998, 9.229], [3.995, 1.998, 10.648], [3.995, 3.995, 0.71], [5.993, 3.995, 2.13], [5.993, 5.993, 3.549], [3.995, 5.993, 4.969], [3.995, 3.995, 6.389], [5.993, 3.995, 7.809], [5.993, 5.993, 9.229], [3.995, 5.993, 10.648]]}, "structure_after_relaxing": {"cell_A": [[7.99, 0.0, 0.0], [0.0, 7.99, 0.0], [0.0, 0.0, 11.339]], "symbols": ["Si", "Ge", "Ge", "Ge", "Ge", "Si", "Ge", "Ge", "Sn", "Ge", "Si", "Ge", "Sn", "Ge", "Si", "Si", "Ge", "Si", "Ge", "Ge", "Ge", "Ge", "Ge", "Si", "Sn", "Ge", "Si", "Ge", "Ge", "Si", "Ge", "Si"], "positions_A": [[-0.026, -0.039, 0.695], [1.992, -0.035, 2.077], [2.012, 1.945, 3.557], [0.002, 1.893, 4.922], [0.032, -0.015, 6.399], [2.002, -0.034, 7.783], [2.031, 1.918, 9.201], [-0.008, 1.882, 10.589], [0.009, 4.033, 0.694], [2.004, 4.024, 2.297], [2.014, 6.04, 3.559], [-0.001, 6.103, 4.863], [-0.022, 4.012, 6.394], [2.081, 4.032, 7.91], [2.007, 6.075, 9.22], [0.02, 6.114, 10.55], [4.025, -0.014, 0.682], [6.001, -0.04, 2.075], [5.982, 1.912, 3.535], [3.997, 1.972, 4.998], [3.964, -0.016, 6.403], [5.99, -0.009, 7.757], [5.953, 1.973, 9.195], [3.997, 1.885, 10.583], [3.986, 4.007, 0.668], [5.986, 4.026, 2.287], [5.98, 6.069, 3.537], [4.001, 6.025, 4.941], [4.02, 4.017, 6.404], [5.907, 4.005, 7.887], [5.977, 6.019, 9.216], [3.97, 6.106, 10.549]]}}, "superlattice_before_relaxing": {"cell_A": [[7.99, 0.0, 0.0], [0.0, 7.99, 0.0], [0.0, 0.0, 33.959]], "symbols": ["Ge", "Ge", "Ge", "Ge", "Ge", "Ge", "Ge", "Ge", "Ge", "Ge", "Ge", "Ge", "Ge", "Ge", "Ge", "Ge", "Ge", "Ge", "Ge", "Ge", "Ge", "Ge", "Ge", "Ge", "Ge", "Ge", "Ge", "Ge", "Ge", "Ge", "Ge", "Ge", "Ge", "Ge", "Ge", "Ge", "Ge", "Ge", "Ge", "Ge", "Ge", "Ge", "Ge", "Ge", "Ge", "Ge", "Ge", "Ge", "Si", "Ge", "Ge", "Ge", "Ge", "Si", "Ge", "Ge", "Sn", "Ge", "Si", "Ge", "Sn", "Ge", "Si", "Si", "Ge", "Si", "Ge", "Ge", "Ge", "Ge", "Ge", "Si", "Sn", "Ge", "Si", "Ge", "Ge", "Si", "Ge", "Si", "Si", "Ge", "Ge", "Ge", "Sn", "Ge", "Si", "Ge", "Ge", "Si", "Ge", "Ge", "Sn", "Ge", "Si", "Ge"], "positions_A": [[7.99, 7.99, 0.706], [1.998, 7.99, 2.119], [1.998, 1.998, 3.531], [7.99, 1.998, 4.944], [7.99, 7.99, 6.356], [1.998, 7.99, 7.769], [1.998, 1.998, 9.181], [7.99, 1.998, 10.594], [7.99, 7.99, 12.006], [1.998, 7.99, 13.419], [1.998, 1.998, 14.831], [7.99, 1.998, 16.244], [7.99, 3.995, 0.706], [1.998, 3.995, 2.119], [1.998, 5.993, 3.531], [7.99, 5.993, 4.944], [7.99, 3.995, 6.356], [1.998, 3.995, 7.769], [1.998, 5.993, 9.181], [7.99, 5.993, 10.594], [7.99, 3.995, 12.006], [1.998, 3.995, 13.419], [1.998, 5.993, 14.831], [7.99, 5.993, 16.244], [3.995, 7.99, 0.706], [5.993, 7.99, 2.119], [5.993, 1.998, 3.531], [3.995, 1.998, 4.944], [3.995, 7.99, 6.356], [5.993, 7.99, 7.769], [5.993, 1.998, 9.181], [3.995, 1.998, 10.594], [3.995, 7.99, 12.006], [5.993, 7.99, 13.419], [5.993, 1.998, 14.831], [3.995, 1.998, 16.244], [3.995, 3.995, 0.706], [5.993, 3.995, 2.119], [5.993, 5.993, 3.531], [3.995, 5.993, 4.944], [3.995, 3.995, 6.356], [5.993, 3.995, 7.769], [5.993, 5.993, 9.181], [3.995, 5.993, 10.594], [3.995, 3.995, 12.006], [5.993, 3.995, 13.419], [5.993, 5.993, 14.831], [3.995, 5.993, 16.244], [7.965, 7.952, 17.645], [1.992, 7.955, 19.027], [2.012, 1.945, 20.507], [0.002, 1.893, 21.872], [0.032, 7.976, 23.349], [2.002, 7.956, 24.733], [2.031, 1.918, 26.151], [7.983, 1.882, 27.539], [0.009, 4.033, 17.644], [2.004, 4.024, 19.247], [2.014, 6.04, 20.509], [7.989, 6.103, 21.813], [7.968, 4.012, 23.344], [2.081, 4.032, 24.86], [2.007, 6.075, 26.17], [0.02, 6.114, 27.5], [4.025, 7.976, 17.632], [6.001, 7.95, 19.025], [5.982, 1.912, 20.485], [3.997, 1.972, 21.948], [3.964, 7.974, 23.353], [5.99, 7.982, 24.707], [5.953, 1.973, 26.145], [3.997, 1.885, 27.533], [3.986, 4.007, 17.618], [5.986, 4.026, 19.237], [5.98, 6.069, 20.487], [4.001, 6.025, 21.891], [4.02, 4.017, 23.354], [5.907, 4.005, 24.837], [5.977, 6.019, 26.166], [3.97, 6.106, 27.499], [7.965, 7.952, 28.984], [1.992, 7.955, 30.366], [2.012, 1.945, 31.846], [0.002, 1.893, 33.211], [0.009, 4.033, 28.984], [2.004, 4.024, 30.586], [2.014, 6.04, 31.848], [7.989, 6.103, 33.153], [4.025, 7.976, 28.971], [6.001, 7.95, 30.364], [5.982, 1.912, 31.824], [3.997, 1.972, 33.287], [3.986, 4.007, 28.957], [5.986, 4.026, 30.577], [5.98, 6.069, 31.826], [4.001, 6.025, 33.23]]}, "superlattice_after_relaxing": {"cell_A": [[7.99, 0.0, 0.0], [0.0, 7.99, 0.0], [0.0, 0.0, 33.959]], "symbols": ["Ge", "Ge", "Ge", "Ge", "Ge", "Ge", "Ge", "Ge", "Ge", "Ge", "Ge", "Ge", "Ge", "Ge", "Ge", "Ge", "Ge", "Ge", "Ge", "Ge", "Ge", "Ge", "Ge", "Ge", "Ge", "Ge", "Ge", "Ge", "Ge", "Ge", "Ge", "Ge", "Ge", "Ge", "Ge", "Ge", "Ge", "Ge", "Ge", "Ge", "Ge", "Ge", "Ge", "Ge", "Ge", "Ge", "Ge", "Ge", "Si", "Ge", "Ge", "Ge", "Ge", "Si", "Ge", "Ge", "Sn", "Ge", "Si", "Ge", "Sn", "Ge", "Si", "Si", "Ge", "Si", "Ge", "Ge", "Ge", "Ge", "Ge", "Si", "Sn", "Ge", "Si", "Ge", "Ge", "Si", "Ge", "Si", "Si", "Ge", "Ge", "Ge", "Sn", "Ge", "Si", "Ge", "Ge", "Si", "Ge", "Ge", "Sn", "Ge", "Si", "Ge"], "positions_A": [[7.986, 7.981, 0.719], [1.998, 7.986, 2.114], [1.999, 2.011, 3.492], [7.993, 2.006, 4.908], [7.992, 7.994, 6.323], [2.001, 7.993, 7.74], [2.001, 2.008, 9.145], [7.993, 2.01, 10.551], [7.993, 7.992, 11.933], [1.995, 7.992, 13.336], [1.988, 1.946, 14.807], [7.984, 1.868, 16.234], [7.983, 4.01, 0.654], [2.001, 4.003, 2.06], [2.0, 5.983, 3.505], [7.993, 5.988, 4.917], [7.992, 3.995, 6.326], [2.0, 3.996, 7.73], [2.002, 5.985, 9.145], [7.993, 5.98, 10.554], [7.996, 3.993, 11.989], [1.986, 3.991, 13.436], [1.987, 6.04, 14.794], [7.983, 6.115, 16.214], [3.999, 7.984, 0.72], [5.993, 7.985, 2.122], [5.993, 2.01, 3.498], [3.995, 2.005, 4.907], [3.995, 7.994, 6.321], [5.992, 7.993, 7.739], [5.992, 2.008, 9.147], [3.995, 2.015, 10.561], [3.996, 7.993, 11.941], [5.997, 7.993, 13.331], [6.005, 1.953, 14.793], [4.003, 1.907, 16.19], [4.003, 4.008, 0.637], [5.99, 4.005, 2.074], [5.992, 5.985, 3.514], [3.994, 5.988, 4.918], [3.995, 3.995, 6.324], [5.992, 3.996, 7.729], [5.991, 5.984, 9.147], [3.995, 5.977, 10.565], [3.993, 3.993, 12.015], [6.008, 3.99, 13.42], [6.005, 6.033, 14.777], [4.004, 6.077, 16.168], [7.965, 7.977, 17.714], [1.997, 7.957, 19.074], [2.015, 1.946, 20.555], [0.006, 1.889, 21.921], [0.034, 7.974, 23.395], [2.003, 7.953, 24.771], [2.034, 1.913, 26.183], [7.982, 1.882, 27.559], [-0.005, 4.0, 17.697], [1.998, 4.023, 19.288], [2.01, 6.039, 20.55], [7.99, 6.105, 21.859], [7.967, 4.013, 23.387], [2.083, 4.032, 24.898], [2.01, 6.076, 26.203], [0.02, 6.112, 27.518], [4.027, 7.976, 17.672], [5.997, 7.96, 19.075], [5.978, 1.907, 20.549], [3.993, 1.972, 21.999], [3.961, 7.97, 23.392], [5.986, 7.979, 24.745], [5.946, 1.971, 26.177], [3.994, 1.877, 27.569], [4.003, 4.002, 17.695], [5.995, 4.018, 19.31], [5.984, 6.073, 20.532], [3.999, 6.025, 21.927], [4.019, 4.019, 23.393], [5.901, 4.005, 24.875], [5.972, 6.019, 26.201], [3.966, 6.113, 27.535], [7.961, 7.949, 28.991], [1.962, 7.955, 30.39], [1.988, 1.946, 31.863], [-0.01, 1.968, 33.26], [0.013, 4.034, 28.997], [2.002, 4.024, 30.605], [1.995, 6.039, 31.866], [7.984, 6.03, 33.209], [4.022, 7.974, 29.02], [6.024, 7.947, 30.389], [6.003, 1.926, 31.82], [4.006, 1.958, 33.242], [3.978, 4.006, 28.974], [5.985, 4.03, 30.572], [5.995, 6.056, 31.837], [4.001, 6.041, 33.204]]}, "run_times": ["r²SCAN+rVV10 relaxation of a strained layer in VASP, 2 runs (4 to 32 atoms): 76 to 1,660 s each on 16 vCPUs (AMD EPYC, Intel Xeon).", "r²SCAN and HSE06 levels of a strained layer in VASP, 2 runs (4 to 32 atoms): 237 to 1,865 s each on 16 vCPUs (Intel Xeon).", "r²SCAN levels of a strained layer, without and with spin–orbit coupling, in VASP, 2 runs (4 to 32 atoms): 44 to 837 s each on 16 vCPUs (AMD EPYC).", "r²SCAN relaxation of the superlattice in VASP (96 atoms): 994 s on 60 vCPUs (Intel Xeon)."]}